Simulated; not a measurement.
{"formula": "In2Sn2Bi3", "space_group": "Cmmm", "property": "plasma frequency and Fermi velocity", "method": {"name": "r²SCAN+rVV10", "program": "The DFT code and BoltzTraP2 26.3.1", "known_error": "In our tests on 28 metals, its plasma frequencies missed the measured ones by 13% in the median and were mostly too high, most of all in the magnets Fe and FeSn, at 1.7 and 2.6 times the measured."}, "notes": ["BoltzTraP2 interpolated the bands from 8933 irreducible k-points. The sums over the Fermi surface are at 300 K, without spin–orbit coupling. The plasma frequency is Drude's, unscreened. All electrons are taken to have one mean free path λ, which isn't calculated. Correlations that make electrons heavier are left out."], "structure": {"cell": {"a": 4.352, "b": 29.036, "c": 3.278}, "sites": [["In", "4i", 0, 0.3612, 0], ["Sn", "4j", 0, 0.0779, 0.5], ["Bi", "2c", 0.5, 0, 0.5], ["Bi", "4j", 0, 0.2103, 0.5]], "relaxed_in": "r²SCAN+rVV10", "starting_structure": "a calculated one from the Alexandria database"}, "values": {"plasma_frequency_eV": 7.78, "rms_fermi_velocity_1e5_m_per_s": 11.5, "resistivity_times_mean_free_path_1e-16_ohm_m2": 9.91, "lowest_plasma_frequency_eV": 7.5, "highest_plasma_frequency_eV": 8.19, "resistivity_times_mean_free_path_along_best_axis_1e-16_ohm_m2": 9.25, "resistivity_times_mean_free_path_along_worst_axis_1e-16_ohm_m2": 10.5}, "ground_state": {"method": "r²SCAN+rVV10", "program": "dft", "energy_above_hull_meV_per_atom": 100, "magnetic_order": "none"}, "notes_on_the_results": {"notes": ["The plasma frequency is 8.19 eV along c, 7.64 along a and 7.50 along b, with a root mean square of 7.78. On their own k-mesh, these sums have 0.52 states per eV and atom at the Fermi level.", "The resistivity times λ is 9.25 × 10⁻¹⁶ Ω m² along c, 10.0 along a and 10.5 along b, with a harmonic mean of 9.91."]}, "run_times": {"this_property": ["r²SCAN+rVV10 single point with band energies, 15 runs (7 atoms, 216 k-points): from 7 s (bands at 78 k-points) to 47 s (bands at 2,233 k-points) on 16 vCPUs (AMD EPYC), summing to 6.5 min.", "BoltzTraP2, band interpolation and Boltzmann transport, 4 runs (7 atoms, 8 bands): from 17 s (78 irreducible k-points) to 26 s (1,199 irreducible k-points) on 4 vCPUs (AMD EPYC), summing to 89 s.", "BoltzTraP2, band interpolation and Boltzmann transport, 2 runs (7 atoms, 8 bands): 86 s (3,335 irreducible k-points) and 6.1 min (8,933 irreducible k-points) on 32 vCPUs (AMD EPYC).", "Together these used 5.8 vCPU-hours."]}}